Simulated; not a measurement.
{"material": "amorphous SiO₂/largely crystalline HfO₂ with an oxide layer of 50% Ce and 50% Ge", "family": "dipole layers between amorphous silica and largely crystalline hafnia", "design": {"dopant": "Ge", "codopant": "Ce", "share": 50}, "added_cations_1e14_per_cm2": {"Ce": 3.63, "Ge": 3.63}, "method": "Learned potentials made this structure. NEP89 quenched the two films, and PET-MAD relaxed them, and then, with every mass set to 25 u, melted the middle of the stack at 5000 K, held it at 3200 K for 4.5 ps, cooled it to 1400 K in 9 ps and then to 100 K, and relaxed it. r²SCAN at 500 eV (PAW, Γ point, dipole correction) then relaxed it for up to 12 steps, towards 0.12 eV/Å. Atoms tagged 0 stayed where the potentials put them, and those tagged 2 moved as one body. The undoped stacks' and crystalline oxides' values were calculated beforehand in the DFT code, with the same PAW files. A threshold shift is the vacuum step of a blank, which is the same stack with a layer of HfO₂, less this stack's.", "check_against_measurements": "This method missed its check: for six elements, differences between mean shifts were 0.32 V off, where 0.25 was allowed and predicting no change gives 0.44. That supports a large change's direction, and not its size. The other quantities are unchecked. No measured shift was compared for Ce. No measured shift was compared for Ge.", "limits": "There is no silicon channel, gate metal or fixed charge, and the layer was put at the interface by hand. The potentials have no explicit long-range electrostatics. PET-MAD's energies favour large dipoles more than r²SCAN's do, so it probably exaggerates differences between layers. The slab's free faces can set its gap. The melt's height is fixed by an assumed volume for each oxide, which the added thickness mostly repeats.", "note": "This is one small glass. Its step scatters from glass to glass by 0.6 to 1.2 V, depending on the layer, so only the mean of many is a prediction. A state's shares are as the DFT code divides it among the atoms, and another division would give other shares.", "zero_of_the_shifts": "The blank only adds HfO₂ to HfO₂, which should shift nothing, yet its vacuum step lies 0.26 ± 0.05 V from that of the stack with no layer, for an unknown cause. So the zero of these shifts is unsure by about that much, and those from the blank were mostly more negative than the measured ones.", "threshold_shift_of_all_cells_V": {"mean": -0.392, "standard_error": 0.061, "cells": 122, "mean_from_the_stack_with_no_layer": -0.126}, "r2SCAN": {"vacuum_step_hafnia_less_silica_eV": -1.793, "slab_gap_eV": 1.565, "highest_filled_state_shares": {"O": 0.89, "Si": 0.02, "Hf": 0.01, "Ge": 0.0, "Ce": 0.08}, "lowest_empty_state_shares": {"O": 0.03, "Si": 0.0, "Hf": 0.0, "Ge": 0.0, "Ce": 0.96}, "threshold_shift_V": 0.208, "largest_force_left_eV_per_angstrom": 0.112, "dopants": {"Ce": {"effective_coordination_number": 5.23, "oxygen_bond_angstrom": 2.224, "share_of_its_oxygens_on_Si": 0.43, "share_of_its_oxygens_on_Hf": 0.57}, "Ge": {"effective_coordination_number": 4.38, "oxygen_bond_angstrom": 1.809, "share_of_its_oxygens_on_Si": 0.12, "share_of_its_oxygens_on_Hf": 0.76}}, "Si_O_Si_bridges": 40, "oxygens_on_one_Si": 16, "O_O_bonds": 0}, "structure_from_the_learned_potentials": {"cell_angstrom": [10.5, 10.5, 29.0], "elements": "O O Si O O O O Si O O O Si O O O Si O Si Si O O O O O O O Si O Si Si O O O Si O O Si O Si O Si O O O O Si O O Si O Si O O O O Si O O Si O O Si Si O O Si Si O Si Si O O O Hf O Hf O Hf Hf Hf Hf Hf O O O O O Hf O O O O O O O Hf O Hf O Hf O Hf O O Hf O Hf O Hf O O O Hf O O O O Hf O O O O O Hf O Hf Hf O O O Hf O Hf O O O O Hf O Hf O O O O O Ge O Ce O Ge O Ce O Ge O O O O O Ge Ce O O O O Ce O O", "tags": "011101100111100111110100110110010101000001100110000011000111101100001101111222121222221211121211222122211122121111222122121211211211111122222121111111111111111111111111", "positions_angstrom": [[8.967, 6.445, 8.124], [9.81, 1.201, 15.279], [2.311, 2.713, 11.631], [5.002, 6.989, 9.519], [9.405, 0.626, 8.01], [6.92, 3.841, 16.607], [8.386, 5.796, 12.538], [9.169, 3.607, 6.255], [5.308, 5.463, 5.296], [5.979, 3.252, 12.562], [9.342, 4.991, 10.262], [7.452, 2.747, 12.884], [1.466, 9.222, 12.081], [7.286, 8.563, 7.888], [1.901, 3.538, 7.537], [6.584, 10.42, 12.439], [7.708, 9.408, 11.88], [2.013, 4.313, 8.975], [9.163, 0.044, 9.481], [2.511, 9.709, 9.622], [4.008, 9.13, 7.377], [3.607, 4.732, 9.103], [6.119, 5.39, 7.729], [0.86, 5.498, 8.798], [7.453, 1.147, 13.041], [3.886, 4.742, 20.288], [3.455, 10.267, 8.372], [0.195, 4.646, 12.586], [1.546, 10.295, 10.839], [6.698, 5.622, 6.177], [3.082, 10.198, 5.215], [10.484, 0.329, 10.419], [2.336, 0.606, 7.549], [5.5, 0.388, 16.542], [7.866, 4.524, 5.83], [5.561, 0.321, 11.251], [9.377, 0.523, 6.383], [7.292, 7.122, 5.822], [1.704, 3.716, 5.934], [3.676, 7.601, 5.081], [1.979, 0.696, 5.954], [5.618, 9.89, 13.615], [8.58, 3.165, 11.808], [3.804, 6.419, 7.261], [4.608, 0.813, 8.895], [5.323, 3.615, 11.145], [5.935, 2.627, 10.002], [8.884, 2.026, 5.931], [8.414, 7.812, 8.798], [9.402, 3.874, 7.84], [4.685, 5.792, 8.452], [0.396, 0.261, 5.806], [1.592, 3.464, 10.312], [3.771, 3.411, 11.519], [2.661, 4.949, 5.372], [9.754, 5.168, 8.745], [0.123, 4.007, 5.573], [9.965, 9.372, 13.844], [5.95, 5.173, 16.549], [5.845, 7.26, 12.176], [7.56, 7.228, 10.131], [7.172, 8.71, 6.254], [9.255, 4.639, 11.82], [2.329, 1.142, 11.267], [8.358, 9.813, 5.885], [4.127, 9.036, 5.76], [3.829, 6.07, 5.678], [2.122, 2.226, 5.378], [6.099, 6.679, 10.695], [5.962, 1.019, 9.854], [5.762, 9.239, 5.588], [9.392, 8.899, 9.417], [7.45, 1.759, 19.879], [9.197, 0.662, 19.64], [0.179, 6.875, 14.039], [3.912, 9.509, 22.384], [0.411, 5.628, 23.864], [2.16, 1.673, 23.487], [1.366, 8.826, 14.112], [7.408, 4.265, 22.394], [5.507, 6.214, 19.916], [2.161, 6.925, 23.492], [9.151, 5.676, 21.912], [7.413, 8.073, 23.919], [9.148, 0.425, 21.901], [0.41, 8.071, 23.914], [5.534, 2.761, 18.69], [0.41, 4.262, 22.389], [0.373, 9.745, 20.246], [3.953, 9.909, 20.227], [9.717, 10.165, 17.995], [5.663, 8.395, 22.103], [4.316, 4.95, 16.189], [2.159, 5.674, 21.908], [2.051, 4.672, 18.453], [1.164, 1.938, 14.971], [7.408, 2.82, 23.916], [7.41, 9.511, 22.384], [9.157, 3.149, 22.1], [0.517, 8.579, 18.227], [9.16, 8.395, 22.1], [0.409, 9.51, 22.385], [7.405, 0.378, 23.858], [7.428, 4.548, 20.338], [8.403, 2.507, 15.814], [0.479, 1.808, 19.611], [9.156, 1.675, 23.486], [5.659, 3.149, 22.102], [4.059, 8.771, 18.147], [5.662, 5.677, 21.91], [6.32, 6.39, 15.63], [3.015, 7.277, 17.171], [2.082, 0.464, 19.86], [0.894, 6.851, 19.564], [3.912, 0.375, 23.857], [2.162, 3.146, 22.097], [0.411, 2.818, 23.909], [9.356, 6.004, 19.868], [5.658, 0.426, 21.898], [3.911, 8.07, 23.914], [0.268, 4.425, 20.303], [2.161, 8.396, 22.1], [7.522, 8.802, 17.215], [5.662, 6.924, 23.497], [4.428, 1.595, 16.331], [7.406, 3.497, 18.694], [5.658, 1.671, 23.487], [7.75, 8.228, 14.386], [3.62, 7.132, 19.693], [0.402, 0.378, 23.857], [5.412, 1.093, 19.875], [9.251, 7.682, 18.706], [0.311, 3.486, 18.451], [10.214, 3.787, 15.273], [9.004, 2.361, 17.896], [5.444, 0.072, 18.193], [7.407, 5.628, 23.874], [9.159, 6.926, 23.496], [3.907, 2.818, 23.916], [3.91, 4.262, 22.391], [2.157, 0.423, 21.904], [3.155, 7.462, 14.463], [3.91, 5.628, 23.866], [5.736, 7.989, 18.871], [5.965, 5.335, 18.187], [7.535, 8.353, 18.926], [7.811, 3.436, 14.258], [8.92, 7.869, 12.588], [0.428, 8.506, 16.249], [2.38, 5.82, 19.88], [9.195, 4.794, 18.294], [5.572, 7.92, 14.259], [2.24, 9.751, 18.259], [0.37, 5.142, 14.284], [7.47, 6.979, 20.137], [1.854, 0.12, 14.756], [7.652, 9.705, 20.092], [1.909, 5.05, 15.216], [7.02, 0.878, 16.084], [3.034, 6.261, 15.76], [8.891, 9.533, 15.807], [5.924, 5.05, 10.706], [3.459, 1.874, 19.562], [7.567, 0.542, 9.662], [4.852, 9.388, 16.229], [3.637, 3.117, 17.652], [1.569, 2.498, 16.961], [1.77, 2.708, 13.191]]}, "structure_after_r2SCAN": {"cell_angstrom": [10.5, 10.5, 29.0], "elements": "O O Si O O O O Si O O O Si O O O Si O Si Si O O O O O O O Si O Si Si O O O Si O O Si O Si O Si O O O O Si O O Si O Si O O O O Si O O Si O O Si Si O O Si Si O Si Si O O O Hf O Hf O Hf Hf Hf Hf Hf O O O O O Hf O O O O O O O Hf O Hf O Hf O Hf O O Hf O Hf O Hf O O O Hf O O O O Hf O O O O O Hf O Hf Hf O O O Hf O Hf O O O O Hf O Hf O O O O O Ge O Ce O Ge O Ce O Ge O O O O O Ge Ce O O O O Ce O O", "tags": "011101100111100111110100110110010101000001100110000011000111101100001101111222121222221211121211222122211122121111222122121211211211111122222121111111111111111111111111", "positions_angstrom": [[8.967, 6.445, 8.124], [10.057, 1.411, 15.129], [2.39, 2.739, 11.582], [5.013, 6.956, 9.539], [9.405, 0.626, 8.01], [7.161, 4.056, 16.439], [8.463, 5.935, 12.54], [9.169, 3.607, 6.255], [5.308, 5.463, 5.296], [6.067, 3.099, 12.521], [9.441, 5.163, 10.301], [7.602, 2.742, 12.764], [1.532, 9.221, 12.012], [7.286, 8.563, 7.888], [1.901, 3.538, 7.537], [6.73, 10.501, 12.337], [7.759, 9.438, 11.71], [2.022, 4.332, 8.959], [9.159, 0.052, 9.478], [2.52, 9.703, 9.606], [4.008, 9.13, 7.377], [3.614, 4.737, 9.099], [6.119, 5.39, 7.729], [0.86, 5.498, 8.798], [7.741, 1.151, 12.884], [4.131, 5.005, 20.09], [3.455, 10.267, 8.372], [0.18, 4.629, 12.694], [1.564, 10.317, 10.803], [6.698, 5.622, 6.177], [3.082, 10.198, 5.215], [10.486, 0.325, 10.42], [2.336, 0.606, 7.549], [5.733, 0.61, 16.354], [7.866, 4.524, 5.83], [5.628, 0.448, 11.242], [9.377, 0.523, 6.383], [7.292, 7.122, 5.822], [1.704, 3.716, 5.934], [3.676, 7.601, 5.081], [1.979, 0.696, 5.954], [5.81, 10.058, 13.58], [8.602, 3.281, 11.626], [3.804, 6.419, 7.261], [4.608, 0.813, 8.895], [5.408, 3.606, 11.143], [5.958, 2.694, 9.909], [8.884, 2.026, 5.931], [8.414, 7.812, 8.798], [9.402, 3.874, 7.84], [4.685, 5.792, 8.452], [0.396, 0.261, 5.806], [1.628, 3.495, 10.313], [3.852, 3.419, 11.484], [2.661, 4.949, 5.372], [9.754, 5.168, 8.745], [0.123, 4.007, 5.573], [10.136, 9.514, 13.728], [6.211, 5.394, 16.393], [5.829, 7.377, 12.135], [7.571, 7.232, 10.124], [7.172, 8.71, 6.254], [9.29, 4.737, 11.838], [2.341, 1.167, 11.236], [8.358, 9.813, 5.885], [4.127, 9.036, 5.76], [3.829, 6.07, 5.678], [2.122, 2.226, 5.378], [6.125, 6.696, 10.709], [5.978, 1.077, 9.801], [5.762, 9.239, 5.588], [9.398, 8.903, 9.407], [7.68, 2.032, 19.734], [9.446, 0.946, 19.427], [0.361, 6.993, 13.946], [4.17, 9.806, 22.192], [0.668, 5.925, 23.672], [2.417, 1.969, 23.295], [1.521, 8.876, 14.05], [7.665, 4.562, 22.202], [5.745, 6.481, 19.734], [2.418, 7.222, 23.3], [9.408, 5.972, 21.72], [7.67, 8.37, 23.726], [9.406, 0.721, 21.708], [0.668, 8.367, 23.722], [5.781, 3.001, 18.502], [0.668, 4.559, 22.197], [0.618, 10.034, 20.055], [4.191, 10.181, 20.044], [9.938, 10.414, 17.794], [5.921, 8.691, 21.911], [4.586, 5.164, 15.979], [2.417, 5.971, 21.716], [2.316, 4.922, 18.212], [1.453, 1.933, 14.898], [7.665, 3.117, 23.724], [7.667, 9.808, 22.192], [9.414, 3.445, 21.908], [0.738, 8.847, 18.049], [9.417, 8.692, 21.908], [0.667, 9.807, 22.193], [7.662, 0.675, 23.666], [7.683, 4.827, 20.158], [8.687, 2.762, 15.699], [0.742, 2.087, 19.406], [9.413, 1.971, 23.294], [5.916, 3.445, 21.91], [4.279, 9.014, 17.993], [5.919, 5.974, 21.718], [6.645, 6.623, 15.532], [3.296, 7.474, 17.01], [2.321, 0.741, 19.667], [1.134, 7.112, 19.347], [4.169, 0.672, 23.665], [2.419, 3.442, 21.905], [0.668, 3.115, 23.717], [9.594, 6.267, 19.669], [5.915, 0.722, 21.706], [4.168, 8.366, 23.722], [0.561, 4.714, 20.086], [2.418, 8.692, 21.908], [7.714, 9.035, 17.044], [5.919, 7.221, 23.304], [4.66, 1.824, 16.122], [7.646, 3.746, 18.546], [5.916, 1.968, 23.295], [7.926, 8.411, 14.193], [3.85, 7.397, 19.519], [0.66, 0.674, 23.665], [5.666, 1.345, 19.681], [9.479, 7.949, 18.528], [0.557, 3.754, 18.22], [10.31, 4.118, 15.486], [9.242, 2.568, 17.794], [5.665, 0.322, 18.008], [7.664, 5.925, 23.682], [9.416, 7.222, 23.304], [4.164, 3.114, 23.724], [4.168, 4.558, 22.199], [2.415, 0.719, 21.712], [3.317, 7.588, 14.327], [4.168, 5.924, 23.674], [5.963, 8.258, 18.723], [6.192, 5.561, 18.022], [7.764, 8.618, 18.758], [8.056, 3.512, 14.07], [9.089, 7.989, 12.438], [0.649, 8.679, 16.085], [2.615, 6.072, 19.66], [9.417, 5.038, 18.121], [5.717, 8.086, 14.192], [2.468, 10.007, 18.073], [0.499, 5.285, 14.309], [7.708, 7.244, 19.959], [2.134, 0.168, 14.666], [7.894, 9.991, 19.899], [2.098, 5.188, 15.143], [7.256, 1.082, 15.922], [3.235, 6.408, 15.642], [9.036, 9.749, 15.6], [6.008, 5.071, 10.842], [3.705, 2.142, 19.364], [7.571, 0.585, 9.612], [5.061, 9.607, 16.077], [3.894, 3.347, 17.467], [1.845, 2.654, 16.826], [1.907, 2.79, 13.156]]}, "run_times": ["melt and quench of 2 cells with the learned potential PET-MAD, 64 runs (168 atoms): 2,917 to 5,629 s each on 4 vCPUs (AMD EPYC, Intel Xeon).", "r²SCAN relaxation, 128 runs (168 atoms): 474 to 12,619 s each on 16 vCPUs (AMD EPYC, Intel Xeon).", "HSE06 single point, 4 runs (168 atoms): 518 to 1,249 s each on 16 vCPUs (AMD EPYC, Intel Xeon)."]}